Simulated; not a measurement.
{"formula": "HgSe", "space_group": "F-43m", "property": "sound speeds, the Debye temperature, and rough estimates of the thermal conductivity", "method": {"name": "Christoffel's equation for sound, starting from the crystal as relaxed in PBEsol", "program": "dft", "run_in": "PBEsol", "by_quantity": ["Debye temperature, longitudinal speed of sound, transverse speed of sound: PBEsol, from the elastic constants"], "in_general": "The elastic constants, from strained cells in the ground state's own method, give the speeds and the Debye temperature. Cahill's model gives the conductivity of a glass, and Slack's formula a rough one for the crystal, with no scattering calculated and the anharmonicity guessed from Poisson's ratio. In our test on 51 measured crystals, with r²SCAN's elastic constants, Slack's was typically off by a factor of 2.6, either way. The ground state's own program gives the stresses. Our own scripts fit the elastic constants to them, and apply the published formulas."}, "values": {"longitudinal_sound_speed_of_a_polycrystal_in_km/s": 2.96, "shear_sound_speed_of_a_polycrystal_in_km/s": 1.34, "Debye_mean_of_the_sound_speeds_in_km/s": 1.49, "highest_sound_speed_in_any_direction_in_km/s": 3.18, "lowest_sound_speed_in_any_direction_in_km/s": 0.96, "acoustic_impedance_of_a_polycrystal_in_MRayl": 23.9, "Debye_temperature_from_the_elastic_constants_in_K": 144, "least_lattice_thermal_conductivity_at_300_K_by_Cahill's_model_in_W/(m_K)": 0.33, "lattice_thermal_conductivity_at_300_K_by_Slack's_formula_in_W/(m_K)": null}, "structure": {"cell": {"a": 6.133}, "sites": [["Hg", "4a", 0, 0, 0], ["Se", "4c", 0.25, 0.25, 0.25]], "relaxed_in": "PBEsol", "starting_structure": "a measured one from the Crystallography Open Database"}, "notes_on_the_results": {"notes": ["Sound, from the elastic constants by the DFT code's PBEsol: in a polycrystal 2.96 km/s lengthwise and 1.34 in shear, from a bulk modulus of 51.5 GPa, a shear modulus of 14.4 GPa and a density of 8.05 g/cm³. Its acoustic impedance is 23.9 MRayl.", "The three waves' speeds in km/s are 2.76, 1.67 and 1.67 along a. Over all directions they range from 0.96 to 3.18.", "Debye temperature: 144 K, from a mean speed of 1.49 km/s, which is over the single crystal's directions and weights the slowest waves most.", "Cahill's model gives 0.33 W/(m K) at 300 K for the conductivity that its lattice would have as a glass, which is roughly the least that it could have.", "In PBEsol it is a metal, whose electrons carry and scatter heat, so Slack's estimate is left out."]}, "run_times": {"this_calculation": ["PBEsol relaxation in a fixed cell for the elastic constants, 2 runs (2 atoms, 19×19×19 k-mesh, 3 steps): 16 to 22 s each on 16 vCPUs (Intel Xeon)."]}}